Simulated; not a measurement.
{"guest": "In", "face": "C54-TiSi₂(111)", "about": "In in place of Ti, from the face inwards. That bears on whether it gathers at the face of a growing film of TiSi2, or is buried in it. The face was cut from the crystal with a = 4.81, b = 8.27, c = 8.54 Å, with Si outermost.", "method": "Plane-wave PAW DFT in VASP 6.6.1, with its usual datasets at 450 eV. rev-vdW-DF2 made the structures, from the proposals of the learned potential PET-MAD. RPBE, BEEF-vdW and r²SCAN+rVV10 are single points on those, with all lengths scaled to each one's own lattice. The face is an ideal one, in a small cell with no other defect, and energies are electronic unless they say otherwise. The slab is Ti18Si36, 10.6 Å thick with its lowest 15 atoms held, in a cell of 0.68 nm² by 24.4 Å. Its k-mesh is 3×2 shifted for structures and 5×4 shifted for energies, which are extrapolated from a Gaussian smearing of 0.2 eV, and have a dipole correction. The slab's runs have no spin, and each state was tested for a magnet from one start in rev-vdW-DF2. As the clean slab relaxed, an atom moved by 1.07 Å from the ideal cut. Against rev-vdW-DF2's, lengths are +0.7% in RPBE, -0.1% in BEEF-vdW, -0.4% in r²SCAN+rVV10. The guest is counted from InH3 less 3/2 H2, in the gas, and the atom that it replaces from solid Ti, which needn't be in equilibrium with this compound.", "search": "One Ti atom was replaced in each of 3 of its planes. At each site, PET-MAD relaxed 32 starts up to 1.5 Å off the site, and DFT the lowest one or two that stayed within 2.4 Å of it and left the other atoms on theirs. Any structure in which whole planes of the film had slid was set aside, even if lower, since these values are for the unfaulted film. The guest may be lower between the atoms, on top of the face, or where a neighbour has filled the site, none of which is sought here, and nor is any barrier.", "known_errors": ["Our check against measurements, mostly quoted ones, had only lone atoms in pure metals, with no halogen and only two on a lattice site. It added the interstitials' zero-point energies. For the deepest H's energy against the enthalpy of solution in the bulk, in 14 cases (H), rev-vdW-DF2 was off by a mean 0.11 eV (24% of their mean size), and by 21% in the changes between them, which met our mark. The first figure is 42% in RPBE, 52% in BEEF-vdW and 23% in r²SCAN+rVV10. For the face's state against the deepest, beside the enthalpy of segregation, in 15 cases (C, S, Si and H), rev-vdW-DF2 was off by a mean 0.29 eV (23% of their mean size), and by 56% in the changes between them, which missed our mark. The first figure is 25% in RPBE, 25% in BEEF-vdW and 30% in r²SCAN+rVV10. Those on a lattice site were off by 0.70 eV (50%) and 0.75 eV (79%), against measurements that we had marked beforehand as weak.", "In random samples, the differences between a case's states and tops moved by a mean 0.01 eV (1% of their mean size) and at most 0.10 eV, in 174 cases, with two more k-points each way in rev-vdW-DF2. Lone atoms' formation energies then moved by a mean 0.01 eV (1% of their mean size) and at most 0.14 eV, in 171 cases. The Bader charges' grid wasn't tested.", "Our DFT code, a second code with its own datasets, differed on the energies between states and tops by a mean 0.02 eV (1% of their mean size) and at most 0.14 eV, in 122 cases, and in r²SCAN+rVV10 by a mean 0.02 eV (1% of their mean size) and at most 0.15 eV, in 122 cases. It didn't repeat the formation energies.", "On lattice sites, a larger slab moved those differences in rev-vdW-DF2 by a mean 0.11 eV (13% of their mean size) and at most 0.53 eV, in 18 cases, and the formation energies by a mean 0.09 eV (5% of their mean size) and at most 0.59 eV, in 20 cases.", "Between the atoms, a larger slab moved those differences in rev-vdW-DF2 by a mean 0.08 eV (4% of their mean size) and at most 0.37 eV, in 9 cases, and the formation energies by a mean 0.05 eV (4% of their mean size) and at most 0.20 eV, in 9 cases.", "With three times the starts, on the same potential, 1 of 119 states and 1 of 15 tops were new or over 0.05 eV lower."], "sites": [{"site_under_the_outermost_atoms_Å": 1.0, "the_guest_lies": "beside or over the vacancy, rather than in it", "formation_energy_eV": {"rev-vdW-DF2": -0.01, "RPBE": 0.3, "BEEF-vdW": 0.04, "r²SCAN+rVV10": 0.26, "range": "0.31 eV, 203% of their mean size", "signs": "too near zero to tell"}, "energy_over_that_at_4.7_Å_eV": {"rev-vdW-DF2": -2.12, "RPBE": -2.2, "BEEF-vdW": -2.34, "r²SCAN+rVV10": -2.09, "range": "0.25 eV, 11% of their mean size", "signs": "agree"}, "in_rev-vdW-DF2": {"move_off_the_site_Å": 2.29, "height_over_the_clean_face's_outermost_atoms_Å": 1.3, "nearest_neighbours_Å": {"Si": [2.81, 2.85, 2.86, 3.36]}, "bader_charge_e": 0.33, "largest_move_of_a_film_atom_Å": 0.28, "it_and_its_neighbours_Å": "In 0.00 0.00 1.30; Si -1.41 -1.41 -0.68; Si -1.41 2.03 -0.11; Si 2.42 -0.82 0.02; Si 2.22 1.36 -0.83"}}, {"site_under_the_outermost_atoms_Å": 1.8, "outcome": "No minimum was found with the guest on that site. DFT's starts ended 3 with the guest over 2.4 Å from the site."}, {"site_under_the_outermost_atoms_Å": 4.7, "the_guest_lies": "in the site", "formation_energy_eV": {"rev-vdW-DF2": 2.12, "RPBE": 2.49, "BEEF-vdW": 2.38, "r²SCAN+rVV10": 2.36, "range": "0.37 eV, 16% of their mean size", "signs": "agree"}, "in_rev-vdW-DF2": {"move_off_the_site_Å": 0.09, "height_over_the_clean_face's_outermost_atoms_Å": -4.77, "nearest_neighbours_Å": {"Si": [2.67, 2.74, 2.74, 2.79, 2.89, 2.89, 2.93, 2.93, 2.93, 3.08], "Ti": [3.11, 3.13, 3.19]}, "bader_charge_e": 0.28, "largest_move_of_a_film_atom_Å": 0.28, "it_and_its_neighbours_Å": "In 0.00 0.00 -4.77; Si -0.90 -1.01 -7.07; Si 2.53 0.91 -4.26; Si -1.53 -2.21 -4.23; Si 0.10 2.18 -3.04; Si -0.62 -0.96 -2.12; Si 0.89 1.02 -7.32; Si 2.40 -1.12 -6.02; Si -2.32 1.07 -3.33; Si -1.61 2.10 -6.04; Si 1.69 -2.08 -3.26; Ti 0.85 2.88 -5.55; Ti -3.02 -0.04 -5.58; Ti 0.72 -3.01 -5.53"}}], "run_times": ["rev-vdW-DF2 single points on a crystal at several volumes in VASP, 2 runs (2 to 6 atoms): 539 to 784 s each on 16 vCPUs (AMD EPYC).", "RPBE single points on a crystal at several volumes in VASP, 2 runs (2 to 6 atoms): 63 to 281 s each on 16 vCPUs (AMD EPYC).", "BEEF-vdW single points on a crystal at several volumes in VASP, 2 runs (2 to 6 atoms): 542 to 917 s each on 16 vCPUs (AMD EPYC).", "r²SCAN+rVV10 single points on a crystal at several volumes in VASP, 2 runs (2 to 6 atoms): 160 to 1,004 s each on 16 vCPUs (AMD EPYC).", "a search with the learned potential PET-MAD, 4 runs (54 atoms): 49 to 77 s each on 16 vCPUs (AMD EPYC).", "rev-vdW-DF2 relaxation of a slab in VASP, with the learned potential PET-MAD choosing the steps, 8 runs (54 atoms): 446 to 2,223 s each on 16 vCPUs (AMD EPYC).", "rev-vdW-DF2 single point on a slab in VASP, with Bader's charges by critic2, 3 runs (54 atoms): 620 to 2,490 s each on 16 vCPUs (AMD EPYC, Intel Xeon).", "RPBE, BEEF-vdW and r²SCAN+rVV10 single points on a slab in VASP, 3 runs (54 atoms): 1,650 to 5,601 s each on 16 vCPUs (AMD EPYC, Intel Xeon).", "rev-vdW-DF2 test for spin in VASP, 3 runs (54 atoms): 1,102 to 1,379 s each on 16 vCPUs (AMD EPYC).", "rev-vdW-DF2 relaxation of a molecule, and its single points in four functionals, in VASP, 2 runs (2 to 4 atoms): 132 to 344 s each on 16 vCPUs (AMD EPYC)."]}